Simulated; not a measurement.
{"formula": "CsCuCl2", "space_group": "R-3m", "property": "refractive index and optical absorption", "method": {"name": "r²SCAN+rVV10 by independent particles, moved to HSE06's gap, without excitons, local fields, phonons or spin–orbit coupling", "program": "dft", "known_error": "In our tests on 54 crystals with direct gaps over 1.2 eV, it missed the refractive index measured below the gap by 3% on average, while Abbe numbers were about a quarter too high, and absorption near the edge was often only half the measured."}, "notes": ["The onsets rest on HSE06's gap, which is too narrow in such halides, and leave out excitons, which lower a real edge and so take back part of that error. In our tests on five, that gap lay from 1.5 eV under the measured edge of absorption to 0.3 above it.", "The remaining notes are on the crystal's structure and ground state.", "r²SCAN binds monovalent Cu in halides too weakly against divalent Cu and the metal, by 0.3 to 0.5 eV for each Cu atom in our tests against measurement. So it makes the real CuCl, CuBr and CuI unstable, and halides with less Cu too stable.", "r²SCAN+rVV10 puts Cu's and Ag's filled d levels too high, so such a compound's gap is typically 1 to 2 eV too narrow, and can close."], "caution": "Some of these results are doubtful; see the notes after them.", "structure": {"cell": {"a": 5.43, "c": 21.145}, "sites": [["Cs", "3a", 0, 0, 0], ["Cu", "3b", 0, 0, 0.5], ["Cl", "6c", 0, 0, 0.4014]], "relaxed_in": "r²SCAN+rVV10", "starting_structure": "a calculated one from the Alexandria database"}, "values": {"refractive_index_at_long_wavelengths": 1.49, "electronic_permittivity": 2.21, "refractive_index_at_589_nm": 1.5, "refractive_index_at_589_nm_by_polarisation": {"across c": 1.48, "along c": 1.55}, "birefringence_at_long_wavelengths": 0.068, "birefringence_at_589_nm": 0.07, "abbe_number": 39, "onset_of_direct_absorption_at_1_per_μm_eV": 5.53, "onset_above_band_gap_eV": 0.66, "onset_of_direct_absorption_at_10_per_μm_eV": 5.87, "direct_absorption_at_589_nm_per_μm": 0, "efficiency_of_an_ideal_solar_cell_0.5_μm_thick_by_direct_absorption_percent": 0.0}, "ground_state": {"method": "r²SCAN+rVV10", "program": "dft", "energy_above_hull_meV_per_atom": 145, "magnetic_order": "none"}, "notes_on_the_results": {"notes": ["Every transition is moved up by 1.53 eV, which makes the least direct gap 5.07 eV, as in HSE06. The band gap in HSE06 is 4.87 eV, and without phonons nothing is absorbed between the two.", "The transition across r²SCAN+rVV10's least direct gap, at Γ, is forbidden or nearly so: its Kane energy 2|p|²/m is under 0.01 eV. The first transition at that point whose mean Kane energy is 1 eV or more lies 2.11 eV higher.", "Direct absorption that is under 1 per μm, but can still matter in a thick piece, begins at the least direct gap of 5.07 eV.", "Some polarisation reaches 1 per μm at 5.47 eV, and at 5.65 eV all of them do, a spread of 0.18 eV. By axis, it is first reached at 5.47 eV across c and 5.65 eV along c.", "Up to 12 eV, the mean ε₂, smoothed by 0.1 eV, has peaks of 1.7 at 6.2 eV, 1.8 at 8.2 eV, 1.7 at 9.0 eV and 2.3 at 10.0 eV.", "Spin–orbit coupling, which is left out, narrows the band gap by 0.07 eV, and may move the onsets by as much.", "The remaining notes are on the crystal's structure and ground state.", "Another structure of this formula, one built by analogy with a form of CsAgCl₂, in space group Cmcm, lies 112 meV per atom below the crystal."]}, "run_times": {"this_property": ["HSE06 single point with band energies (4 atoms, 36 k-points, bands at 3 k-points): 15 s on 16 vCPUs (Intel Xeon).", "r²SCAN+rVV10 single point with independent-particle optics (4 atoms, 108 k-points, 52 bands, k·p interpolation between the k-points): 30 s on 4 vCPUs (Intel Xeon).", "r²SCAN+rVV10 single point with independent-particle optics (4 atoms, 108 k-points, 1 k-point for the optics, 14 empty bands): 20 s on 4 vCPUs (Intel Xeon).", "Together these used 7.3 vCPU-minutes."]}}